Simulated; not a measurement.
{"formula": "Ag3Po2Cl2", "space_group": "C2/m", "property": "optical response and colour of a metal", "method": {"name": "r²SCAN+rVV10", "program": "dft", "known_error": "In our tests on 21 metals, its reflectance near 633 nm missed the measured one by 4 percentage points in the median, but by 19 to 28 in copper, TiN and AuAl₂, and in an earlier test by 38 in VN."}, "notes": ["The spectrum is that of independent particles, without local fields or spin–orbit coupling. The free electrons' damping isn't calculated, but taken as 0.1 eV. The transitions between bands are smeared by 0.1 eV, and their lifetimes, which would smooth peaks and dips, are left out.", "r²SCAN+rVV10 puts the filled d bands of Ag too high, so any transitions from them begin too low, in a true metal by some tenths of an eV.", "The lowest plasmon is taken as the first energy at which ε₁ rises through zero with an ε₂ under 2, or under 5 if that zero is sharp. The strongest peak of energy loss can lie far higher. Over 8 eV ε₁ often grazes zero, so the plasmon can be many eV wide, and another zero could have counted. Its energy hasn't been tested against measurement.", "The remaining notes are on the crystal's structure and ground state.", "Nearly all the compounds of Po from which the hull is built are copies of like elements' compounds, so a missing competing phase is likelier than usual."], "structure": {"cell": {"a": 12.96, "b": 4.038, "c": 7.51, "beta": 115.22}, "sites": [["Ag", "2a", 0, 0, 0], ["Ag", "4i", 0.273, 0, 0.2558], ["Po", "4i", 0.1027, 0, 0.4577], ["Cl", "4i", 0.3599, 0, 0.9921]], "relaxed_in": "r²SCAN+rVV10", "starting_structure": "a guess, made by putting other elements into another crystal's structure, with its cell estimated from like compounds, by learned potentials and a fit to DFT's volumes"}, "values": {"unscreened_plasma_energy_of_free_electrons_eV": 2.85, "least_unscreened_plasma_energy_over_polarisations_eV": 1.72, "polarisation_of_plasmon_and_onset": "in the direction in which the crystal conducts best", "lowest_plasmon_eV": 12.46, "interband_onset_eV": null, "reflectance_percent": {"450 nm": 35, "550 nm": 29, "633 nm": 27, "650 nm": 27}, "permittivity_at_633_nm": {"ε1": 8.2, "ε2": 7.5}, "dip_in_reflectance": {"wavelength_nm": 640, "reflectance_percent": 27}, "interband_ε2": {"0.5 eV": 6.9, "0.75 eV": 7.1, "1 eV": 9.5, "1.25 eV": 8.0, "1.5 eV": 6.1, "2 eV": 8.0, "3 eV": 4.3, "5 eV": 6.1}, "colour_CIELAB": {"L*": 62, "a*": -2, "b*": -7, "C*": 7}, "sunlight_absorbed_by_an_opaque_piece_percent": 63, "daylight_through_a_10_nm_film_percent": 58, "width_of_hyperbolic_range_eV": 0.45, "absorption_of_a_small_sphere_in_water_um2_per_um3": {"400 to 700 nm": 11, "700 to 1350 nm": 12}, "mean_interband_ε2_from_800_to_2500_nm": 7.7}, "ground_state": {"method": "r²SCAN+rVV10", "program": "dft", "energy_above_hull_meV_per_atom": 69, "magnetic_order": "none"}, "notes_on_the_results": {"notes": ["A reflectance is a flat surface's at normal incidence, and the colour is that of its mirror reflection in daylight. They and ε are means over polarisations. The film is free-standing, and the sunlight is AM1.5G. The sphere is far smaller than the wavelength, and a value for a range is a mean over photon energy. The dip is the lowest clear local minimum from 390 to 750 nm, and its place is only rough.", "The crystal is so anisotropic that the film is calculated from the whole tensor of ε, and not from its mean. The film's value is the daylight that passes through flat grains which are much wider than the wavelength, averaged over all their orientations, for unpolarised light that falls face on. A single crystal 10 nm thick would pass 44 to 75%, depending on its orientation. A film whose grains are far smaller than its thickness would pass 49%, by Bruggeman's effective medium. We haven't tested either model of the grains against a measured film, and grains of a size between them can give a value outside both.", "The free electrons' plasma energy is 2.85 eV (3.9 along b, 2.5 at 7° from a and 1.7 nearly perpendicular to the ab plane). The plasmon is given for light polarised in the direction in which the crystal conducts best. That polarisation's ε₁ first rises through zero at 1.85 eV, but with an ε₂ of 2.2 that is too damped to count as a plasmon. With such a loss a zero counts only if its width is under a fifth of its energy, and this one's width is 0.39 eV. The lowest zero that is sharp, or has little loss, is the plasmon at 12.46 eV.", "Up to 8 eV, the mean ε₂ of the transitions between bands has local peaks of 10 at 1.1 eV, 14 at 2.4 eV, 6.5 at 4.8 eV and 5.0 at 7.4 eV. For light polarised in the direction in which the crystal conducts best, the ε₂ of the transitions between bands is already over 1 at 0.3 eV, the lowest energy that is looked at, so no onset is given. A clear window, in which it stays under 1 just above the plasmon, is looked for only where the plasmon lies under 5 eV.", "At 633 nm, by axis, ε is 1.1 + 2.2i along b, 5.8 + 2.3i at 41° from c and 18 + 18i at 16° from a. Depending on the polarisation, the reflectance runs from 13 to 48%, a contrast of 35 points.", "Between 0.5 and 5 eV, a small sphere of it in water absorbs with its most prominent peak at 1.64 eV, where its cross-section for each volume is 21 μm² per μm³ and ε is −2.6 + 3.2i for the polarisation that absorbs most. By 5 eV that cross-section has risen further, to 48. The sphere's plasmon needs ε₁ near −3.5 and a small ε₂.", "From 0.65 eV to 1.10 eV the crystal is hyperbolic: ε₁ is negative for one polarisation and positive for another, and in both larger in size than ε₂. The loss matters least at 0.70 eV, where ε is −21 + 13i along b and 3.7 + 2.2i nearly perpendicular to the ab plane. Its lower end is set by the positive ε₁, and just beyond it ε is 2.3 + 2.5i nearly perpendicular to the ab plane. Its upper end is set by the positive ε₁, and just beyond it ε is 6.1 + 6.8i nearly perpendicular to the ab plane.", "The remaining notes are on the crystal's structure and ground state.", "Spin–orbit coupling takes the ground state's density of states at the Fermi level from 0.44 to 0.32 per eV per atom."]}, "run_times": {"this_property": ["r²SCAN+rVV10 single point with independent-particle optics (7 atoms, 384 k-points, 50 empty bands, k·p interpolation between the k-points): 15 min on 16 vCPUs (Intel Xeon)."]}}